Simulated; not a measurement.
{"formula": "YbCuAl", "space_group": "P-62m", "property": "electron–phonon coupling and superconductivity", "method": {"name": "Harmonic phonons and their coupling to the electrons by linear response in r²SCAN, without spin–orbit coupling, and then the isotropic Eliashberg equations, with an assumed μ* of 0.13, the conventional value (arXiv:cond-mat/9604124), which we take at the phonons' root mean square energy", "program": "dft", "known_error": "In our tests on 39 superconductors it gave 0.3 to 5.5 times the measured transition temperature, and typically 1.3 times, on 20 its λ was typically 1.5 times the value inferred from experiment, and a few metals that hardly superconduct, or don't, got transitions of up to 12 K, but no crystal in those tests has f electrons among its bands."}, "notes": ["The mesh of phonons stands for a supercell 12 Å wide. The electrons' smearing of 0.4 eV, with which the phonons were calculated, can hide a weak charge-density wave. For the sums over the Fermi surface, the phonons and their coupling were interpolated onto a much denser mesh.", "r²SCAN treats the f electrons of Yb as ordinary band electrons, which is wrong where they are nearly localised. Their repulsion, which is left out, makes them heavier, and can break pairs or bind them without phonons, so the real heat capacity and transition may be quite different. Spin–orbit coupling is left out, which may matter with Yb.", "A transition temperature of zero means that none was found down to 0.1 K.", "The remaining notes are on the crystal's structure and ground state.", "r²SCAN binds trivalent Yb too weakly, by about 0.6 eV for each Yb atom beyond its usual error, and divalent YbCl₂ by 0.4, in our tests against measurement. It also puts Yb's filled 4f levels too high, which narrows the gap of a compound of divalent Yb or closes it."], "caution": "Some of these results are doubtful; see the notes after them.", "structure": {"cell": {"a": 6.935, "c": 4.038}, "sites": [["Yb", "3f", 0.4176, 0, 0], ["Cu", "1a", 0, 0, 0], ["Cu", "2d", "1/3", "2/3", 0.5], ["Al", "3g", 0.767, 0, 0.5]], "relaxed_in": "r²SCAN", "starting_structure": "a calculated one from the Materials Project"}, "values": {"electron_phonon_coupling_lambda": 0.24, "lambda_by_the_element_that_moves": {"Yb": 0.11, "Cu": 0.07, "Al": 0.06}, "three_lowest_branches_share_of_lambda_percent": 21, "most_strongly_coupled_share_of_the_zone_that_gives_half_of_lambda_percent": 46, "superconducting_temperature_K": 0.0, "superconducting_temperature_at_other_mu_star_K": {"0.10": 0, "0.16": 0}, "superconducting_temperature_anisotropic_K": 0.0, "sommerfeld_coefficient_with_phonon_enhancement_mJ_per_K2_per_mol_of_formula_units": 8.6, "states_of_both_spins_at_fermi_level_per_eV_per_atom": 0.98, "plasma_energy_eV": 3.6, "root_mean_square_fermi_speed_1e6_m_per_s": 0.3, "coupling_weighted_logarithmic_mean_phonon_energy_meV": 14, "coupling_weighted_root_mean_square_phonon_energy_meV": 18, "lambda_times_mean_square_phonon_energy_meV2": 83, "phonon_energy_below_which_half_of_lambda_lies_meV": 12, "highest_phonon_energy_meV": 39}, "measured": ["The measured Sommerfeld coefficient is 260 mJ/K² per mole of formula units (quoted by Ferstl, thesis, 2006).", "A measured coefficient includes the enhancement of the electrons' mass by phonons and by spin fluctuations.", "Measured: Sommerfeld coefficient 86.7 mJ/(K²·mol of atoms).", "Measured: Sommerfeld coefficient 85 mJ/(K²·mol of atoms) (Fe2P type)."], "ground_state": {"method": "r²SCAN", "program": "dft", "energy_above_hull_meV_per_atom": 1, "magnetic_order": "none"}, "notes_on_the_results": {"notes": ["With an eighth of the points on the mesh for the Fermi surface, λ comes out 4% lower. The full mesh's density of states is within 3% of the converged one. The phonons' own mesh wasn't refined. At q = (0, 0, 0.5) and q = (0.5, 0, 0.5) in the reciprocal axes of the cell that is given, where a distortion would double the primitive cell, the phonons are merely interpolated, so an instability there could be missed.", "The remaining notes are on the crystal's structure and ground state.", "Spin–orbit coupling takes the ground state's density of states at the Fermi level from 0.98 to 1.75 per eV per atom. So large a change may come from a sharp peak, and is then unreliable."]}, "run_times": {"this_property": ["r²SCAN single point, 2 runs (9 atoms): 7 s (96 k-points) and 35 s (637 k-points) on 4 vCPUs.", "r²SCAN relaxation (9 atoms, 243 k-points, 7 steps): 46 s on 4 vCPUs (Intel Xeon).", "r²SCAN relaxation (9 atoms, 637 k-points, 5 steps): 14 s on 16 vCPUs (AMD EPYC).", "r²SCAN DFPT electron–phonon coupling with its ground state, Boltzmann resistivity and Eliashberg equations (9 atoms, 324 k-points, 12-point q-mesh, 6,144-point fine k- and q-mesh): 24 min on 60 vCPUs (Intel Xeon).", "Together these used 24 vCPU-hours."]}}